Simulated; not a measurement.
{"formula": "Y4ZrSb5", "space_group": "I4/m", "property": "electric field gradients and quadrupole couplings", "method": {"name": "r²SCAN+rVV10", "program": "dft", "known_error": "In our tests on 74 crystals, 83 quadrupole couplings of various elements lay typically 10% from the measured ones, and within 25% four times in five, though small ones can be far off."}, "notes": ["The gradients are for atoms at rest. Vzz is the tensor's principal value of largest size. A coupling is the size of eQVzz/h, for the isotope's tabulated quadrupole moment Q (Stone, IAEA, INDC(NDS)-0833, 2021). A site's number counts its element's sites in the structure's order.", "Spin–orbit coupling is left out, which can move the gradients at and beside Sb. In our tests it moved some heavy elements' by next to nothing, and Bi's in Bi₂Se₃ by over half."], "caution": "Some of these results are doubtful; see the notes after them.", "structure": {"cell": {"a": 9.64, "c": 6.099}, "sites": [["Y", "8h", 0.1987, 0.4037, 0], ["Zr", "2a", 0, 0, 0], ["Sb", "2b", 0, 0, 0.5], ["Sb", "8h", 0.0985, 0.7086, 0]], "relaxed_in": "r²SCAN+rVV10", "starting_structure": "a calculated one from the Alexandria database"}, "values": {"sites": {"Y": {"Vzz_1e21_V_per_m2": 1.17, "asymmetry": 0.35}, "Zr": {"Vzz_1e21_V_per_m2": 3.58, "asymmetry": 0.0, "isotope": "91Zr", "quadrupole_coupling_size_MHz": 15.2, "highest_NQR_line_MHz": 4.57}, "Sb1": {"Vzz_1e21_V_per_m2": 8.35, "asymmetry": 0.0, "Vzz_axis": "along c (towards a neighbouring Zr)", "isotope": "121Sb", "quadrupole_coupling_size_MHz": 110, "highest_NQR_line_MHz": 32.9}, "Sb2": {"Vzz_1e21_V_per_m2": 2.63, "asymmetry": 0.31, "Vzz_axis": "at right angles to c (along its bonds to Y and Zr)", "isotope": "121Sb", "quadrupole_coupling_size_MHz": 34.6, "highest_NQR_line_MHz": 10.2}}}, "ground_state": {"method": "r²SCAN+rVV10", "program": "dft", "energy_above_hull_meV_per_atom": 33, "magnetic_order": "none"}, "notes_on_the_results": {"notes": ["By Löwdin's projections, Sb1's p orbital along the axis of Vzz holds 1.28 electrons, and the two across it 1.33 each on average; Sb2's p orbital along the axis of Vzz holds 1.31 electrons, and the two across it 1.33 each on average. These counts move charge from anions to cations, so they compare only between sites with like neighbours, and to about 0.03 electron. In our tests an imbalance of under 0.2 electron followed the gradient poorly.", "At Y and Zr, a coarser mesh of k-points may change the gradient by up to a quarter, or by 0.04 × 10²¹ V/m² where it is small."]}, "run_times": {"this_property": ["r²SCAN+rVV10 single point with electric field gradients, 2 runs (10 atoms): 17 s (768 k-points) and 25 s (1,440 k-points) on 16 vCPUs (AMD EPYC).", "r²SCAN+rVV10 single point (10 atoms, 320 k-points): 15 s on 16 vCPUs (AMD EPYC).", "Together these used 15 vCPU-minutes."]}}